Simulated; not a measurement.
{"formula": "Cu2(PO4)(OH)", "space_group": "P2_1/c", "property": "effective masses", "method": {"name": "r²SCAN without spin–orbit coupling or phonons, as the bare bands' conductivity masses, averaged over each edge's carriers at 300 K", "program": "The DFT code and BoltzTraP2 26.3.1"}, "notes": ["A carrier's mass is the harmonic mean over directions.", "The distance to the next band is the least at one k-point, among the states within 0.1 eV of the edge.", "The moments are held in their order, which a real crystal may have lost at 300 K. Another order, even of nearly the same energy, can halve or double a heavy mass.", "The remaining notes are on the crystal's structure and ground state.", "r²SCAN can choose the wrong magnetic order, or give one to a crystal that really has none."], "caution": "Some of these results are doubtful; see the notes after them.", "values": {"electron_mass_mₑ": 11, "electron_masses_by_direction_mₑ": {"at 15° from the normal to the bc plane": 5.7, "along b": 16, "at 15° from c": 25}, "electron_density_of_states_mass_mₑ": 8.2, "effective_density_of_conduction_states_at_300_K_per_cm3": 5.8e+20, "distance_to_the_next_conduction_band_of_its_spin_eV": 0.0, "hole_mass_mₑ": 6.8, "hole_masses_by_direction_mₑ": {"at 18° from the normal to the bc plane": 4.3, "along b": 8.1, "at 18° from c": 12}, "hole_density_of_states_mass_mₑ": 5.9, "effective_density_of_valence_states_at_300_K_per_cm3": 3.6e+20, "distance_to_the_next_valence_band_of_its_spin_eV": 0.0}, "structure": {"cell": {"a": 5.872, "b": 8.401, "c": 9.928, "beta": 126.01}, "sites": [["Cu", "4e", 0.1197, 0.1247, 0.1382], ["Cu", "4e", 0.2488, 0.5015, 0.9989], ["H", "4e", 0.4091, 0.2097, 0.4225], ["P", "4e", 0.2397, 0.749, 0.2321], ["O", "4e", 0.1023, 0.7262, 0.8225], ["O", "4e", 0.1322, 0.5895, 0.1315], ["O", "4e", 0.1468, 0.6148, 0.6022], ["O", "4e", 0.377, 0.1029, 0.3761], ["O", "4e", 0.4411, 0.2479, 0.1436]], "relaxed_in": "r²SCAN", "starting_structure": "a measured one from the Crystallography Open Database"}, "ground_state": {"method": "r²SCAN", "program": "dft", "energy_above_hull_meV_per_atom": 3, "magnetic_order": "antiferromagnetic"}, "notes_on_the_results": {"notes": ["The gap of these bands, 1.17 eV, is well under HSE06's, 3.83, but HSE06 can overstate the gaps of such compounds, so either may be the nearer.", "The magnetic cell is twice as large as the crystal's primitive cell. That folds the bands, so the next band can be the same one, brought from another wavevector.", "The remaining notes are on the crystal's structure and ground state.", "The crystal's relaxation began in space group Pnnm with 36 atoms in the primitive cell, and didn't keep that symmetry.", "Without a U, the gap in r²SCAN of a compound with moments on an open d shell can be several times too narrow."], "on_the_method": {"known_error": "We have no test on magnets or on bands as narrow as its electrons' and holes', whose masses depend strongly on the functional, and whose real carriers often hop as small polarons."}}, "run_times": {"this_property": ["r²SCAN single point with band energies, 8 runs (72 atoms, 64 k-points, spin-polarised): from 82 s (bands at 26 k-points) to 5.5 min (bands at 160 k-points) on 16 vCPUs (AMD EPYC), summing to 33 min.", "BoltzTraP2, band interpolation and Boltzmann transport (72 atoms, 38 bands, 315 irreducible k-points): 8 s on 4 vCPUs (AMD EPYC).", "Together these used 8.9 vCPU-hours."]}}